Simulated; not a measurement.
{"formula": "LaMoN3", "space_group": "R3c", "property": "effective masses", "method": {"name": "r²SCAN without spin–orbit coupling or phonons, as the bare bands' conductivity masses, averaged over each edge's carriers at 300 K", "program": "The DFT code and BoltzTraP2 26.3.1", "known_error": "In our tests against HSE06 with spin–orbit coupling, r²SCAN's mean masses were 8% off for the electrons of 12 semiconductors and 13% off for the holes of nine, which were mostly too light."}, "notes": ["A carrier's mass is the harmonic mean over directions.", "The distance to the next band is the least at one k-point, among the states within 0.1 eV of the edge.", "Coordinates of k are in the reciprocal axes of the conventional cell.", "The remaining notes are on the crystal's structure and ground state.", "The gap in r²SCAN is typically 20 to 30% too narrow, by our tests."], "structure": {"cell": {"a": 5.694, "c": 14.031}, "sites": [["La", "6a", 0, 0, 0], ["Mo", "6a", 0, 0, 0.247], ["N", "18b", 0.1147, 0.335, 0.3561]], "relaxed_in": "r²SCAN", "starting_structure": "a calculated one from the Materials Project"}, "values": {"electron_mass_mₑ": 0.82, "electron_masses_by_direction_mₑ": {"in the ab plane": 0.89, "along c": 0.72}, "electron_density_of_states_mass_mₑ": 4.5, "effective_density_of_conduction_states_at_300_K_per_cm3": 2.4e+20, "conduction_bottom_at": "near k = (0.42, 0.03, 0.56)", "distance_to_the_next_conduction_band_eV": 0.0, "hole_mass_mₑ": 1.3, "hole_masses_by_direction_mₑ": {"in the ab plane": 1.3, "along c": 1.3}, "hole_density_of_states_mass_mₑ": 2.8, "effective_density_of_valence_states_at_300_K_per_cm3": 1.2e+20, "valence_top_at": "zone-boundary point k = (0, 0.5, 1)", "distance_to_the_next_valence_band_eV": 0.58}, "ground_state": {"method": "r²SCAN", "program": "dft", "energy_above_hull_meV_per_atom": 0, "magnetic_order": "none"}, "run_times": {"this_property": ["r²SCAN single point with band energies, 2 runs (10 atoms, 4×4×4 k-mesh): 7 s (bands at 1 k-point) and 11 s (bands at 49 k-points) on 4 vCPUs (AMD EPYC).", "r²SCAN single point with band energies, 5 runs (10 atoms, 4×4×4 k-mesh): from 9 s (bands at 276 k-points) to 14 s (bands at 320 k-points) on 16 vCPUs (AMD EPYC), summing to 53 s.", "BoltzTraP2, band interpolation and Boltzmann transport (10 atoms, 5 bands, 808 irreducible k-points): 31 s on 4 vCPUs (Intel Xeon).", "Together these used 17 vCPU-minutes."]}}